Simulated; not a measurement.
{"formula": "BaZrF6", "space_group": "Cmme", "property": "point defect", "of": {"defect": "S on F's site", "site": ["F", "8m", 0, 0.0658, 0.1586]}, "method": {"name": "r²SCAN supercell at one k-point, searched from several starting structures in PBEsol, corrected for its size, and set against HSE06's band edges", "program": "VASP 6.6.1, with our DFT code for the band edges and the permittivity, and pydefect 0.10.1 for the correction", "known_error": "Twenty-four acceptors' levels were 0.26 eV from measured ones on average, and mostly too deep; formation energies were 0.5 eV off for Schottky and Frenkel pairs, nearly all in halides, and a like calculation of neutral oxygen vacancies was 0.8 eV off."}, "notes": ["The remaining notes are on the crystal's structure and ground state.", "A real form can lie above another if it is made at high pressure or temperature. DFT can also misrank two forms, as r²SCAN puts rutile above anatase, and hcp Co above bcc.", "The gap of a halide in r²SCAN is typically 25 to 35% too narrow, by our tests."], "caution": "Some of these results are doubtful; see the notes after them.", "values": {"stable_charges": null, "transition_levels": null, "formation_energy_with_fermi_level_at_valence_band_top_eV": null, "formation_energy_with_fermi_level_in_mid_gap_eV": null}, "structure": {"cell": {"a": 7.626, "b": 11.514, "c": 5.464}, "sites": [["Ba", "4g", 0, 0.25, 0.4377], ["Zr", "4a", 0.25, 0, 0], ["F", "8m", 0, 0.0658, 0.1586], ["F", "16o", 0.1924, 0.1265, 0.7518]], "relaxed_in": "r²SCAN", "starting_structure": "a measured one from the Crystallography Open Database"}, "ground_state": {"method": "r²SCAN", "program": "our DFT code", "energy_above_hull_meV_per_atom": 9, "magnetic_order": "none"}, "notes_on_the_results": {"notes": ["Charges from +3 to −1 were calculated, in a supercell of 96 atoms whose images lie 10.9 Å apart. There, at one mean-value k-point, away from Γ, VASP relaxed 18 defect structures with PBEsol, and then, with r²SCAN, the best at each charge that the defect held. A relaxation stops, often at its first step in the second functional, once it is predicted to gain under 4 meV more in the first or 8 meV in the second, and that gain is counted. One that runs out of steps may have up to 50 meV left. The size correction (after Kumagai and Oba) uses a static permittivity of 8.8 to 13.8 by axis. Of two sites it is on the one that is lowest at a charge of −1, by 0.09 eV in PBEsol. Its other charges were started only there, and on another site its levels may differ.", "The band edges are HSE06's, by our DFT code, 8.7 eV apart. Aligned by the mean electrostatic potential, HSE06's valence-band top lies 1.04 eV below r²SCAN's, and its conduction-band bottom 0.49 eV above r²SCAN's, whose gap is 7.18 eV with the supercell's settings. Unless it is said below, a deep level stays put while those edges move, so its depth changes by that edge's shift.", "The defect's levels aren't settled, since at a charge of 0 a run didn't finish or didn't settle.", "The study goes on without counting those runs of the defect, so none of the numbers below is settled. As the Fermi level rises through the gap, the defect's charge goes from +3 to +1, then 0, then −1. (+3/+1) lies 3.54 eV above the valence-band top and 5.18 eV below the conduction-band bottom. It takes more than one electron at once (negative U), and there the charge +2 lies 0.19 eV higher. (+1/0) lies 4.11 eV above the valence-band top and 4.61 eV below the conduction-band bottom. (0/−1) lies 4.54 eV above the valence-band top and 4.18 eV below the conduction-band bottom. A missing state could only deepen the acceptor level.", "At a charge of −1, it has 2 Zr at 2.53 Å, 5 F at 2.73 to 2.90 Å and 2 Ba at 2.92 to 3.22 Å, where F had 2 Zr at 2.23 Å, 5 F at 2.30 to 2.70 Å and 1 Ba at 2.61 Å, and lies 1.0 Å off the site, and 2 F atoms have moved 0.7 Å away from the defect's site. At a charge of 0, with one unpaired electron and 75% of the atoms' spin on one S, it has 2 Zr at 2.66 Å, 8 F at 2.65 to 3.15 Å and 2 Ba at 3.02 to 3.27 Å, where F had 2 Zr at 2.23 Å, 5 F at 2.30 to 2.70 Å and 1 Ba at 2.61 Å, and lies 1.1 Å off the site. At a charge of +1, it has 3 F at 1.96 to 2.84 Å, where F had 2 Zr at 2.23 Å, 5 F at 2.30 to 2.70 Å and 1 Ba at 2.61 Å (of which 1 Ba is now 3.01 Å away, 2 Zr are now 2.51 to 3.07 Å away and 2 F are now 2.80 to 3.04 Å away), and lies 1.1 Å off the site, and one F atom has moved 1.0 Å away from the defect's site. At a charge of +3, it has 4 F at 1.85 to 1.96 Å, where F had 2 Zr at 2.23 Å, 5 F at 2.30 to 2.70 Å and 1 Ba at 2.61 Å (of which 1 Ba is now 3.25 Å away, 2 Zr are now 3.50 Å away and 3 F are now 2.94 to 3.02 Å away), and lies 1.9 Å off the site, and 4 F atoms have moved 0.7 to 0.9 Å off their sites.", "Formation energy, not settled: 2.64 eV with the Fermi level in mid-gap (−8.54 eV at the valence-band top and −1.54 eV at the conduction-band bottom), under the conditions of growth that favour the defect most, with chemical potentials, counted from the elements at 0 K, of 0.00 eV for S and −3.64 eV for F, in equilibrium with elemental S, solid Ba₂ZrF₈ from the Materials Project and solid ZrS₃ from the Materials Project. Where the energy is below zero, the defect would form until it had moved the Fermi level.", "At a charge of −1 the defect can capture a hole from the valence-band top, which frees 4.54 eV. Its luminescence isn't settled, since its levels aren't, so these numbers are only for information. The atoms then move, by 3.4 amu^½ Å in mass-weighted distance, and give 1.42 eV to phonons, so the emission peaks at 3.11 eV. Of that relaxation, 0.53 eV is the correction for the cell's size, mostly for the ions' polarisation beyond it. The motion and its forces are only those within the cell. By the forces that set off that motion, the phonons' mean energy is 43 meV, and so the Huang–Rhys factor is 33. That makes the band 0.58 eV wide at half its height in the cold, and 0.71 eV at 300 K. The two states' parabolas cross 1.7 eV up, which is the classical barrier to capture without light. Any error in HSE06's gap passes into these energies.", "At a charge of 0 at least one starting structure didn't settle, or rearranged the whole cell, and is left out.", "No charge more positive than +3 was calculated, though it may reach one, so a level may be missing, and the formation energy too high. Only the nearest neighbours are listed, so longer bonds may be left out.", "The remaining notes are on the crystal's structure and ground state.", "The crystal lies 9 meV per atom above another structure of this formula, a measured one (COD 2106543) in space group P2_1/c."]}, "run_times": {"this_property": ["Our DFT code, r²SCAN single point (16 atoms, 48 k-points): 11 s on 4 vCPUs (AMD EPYC).", "Our DFT code, HSE06 single point with band energies (16 atoms, 36 k-points, bands at 3 k-points): 67 s on 16 vCPUs (AMD EPYC).", "Our DFT code, r²SCAN single point with band energies (16 atoms, 90 k-points, bands at 4 k-points): 16 s on 4 vCPUs (AMD EPYC).", "Our DFT code, r²SCAN DFPT Γ-point phonons, permittivity and Born charges with their ground state (16 atoms, 48 k-points, further k-points of its own for the field's response): 29 s on 16 vCPUs (AMD EPYC).", "pydefect, finite-size charge corrections, 20 runs: 2 to 3 s each on 4 vCPUs (AMD EPYC), summing to 48 s.", "Its runs, timed or not, include those on the perfect crystal, and any on an element, but not those behind its hull of competing phases."]}}